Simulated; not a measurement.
{"formula": "Ni3Ir", "space_group": "Imm2", "property": "optical response and colour of a metal", "method": {"name": "r²SCAN", "program": "dft", "known_error": "In our tests on 21 metals, its reflectance near 633 nm missed the measured one by 4 percentage points in the median, but by 19 to 28 in copper, TiN and AuAl₂, and in an earlier test by 38 in VN."}, "notes": ["The spectrum is that of independent particles, without local fields or spin–orbit coupling. The free electrons' damping isn't calculated, but taken as 0.1 eV. The transitions between bands are smeared by 0.1 eV, and their lifetimes, which would smooth peaks and dips, are left out.", "A reflectance is a flat surface's at normal incidence, and the colour is that of its mirror reflection in daylight. They and ε are means over polarisations. The film is free-standing and has that mean ε, and the sunlight is AM1.5G. The sphere is far smaller than the wavelength, and a value for a range is a mean over photon energy.", "These are the figures of the magnetic order that is given, and can change much with that order. The plasma energy and colour can be far off if the moments are false.", "The lowest plasmon is taken as the first energy at which ε₁ rises through zero with an ε₂ under 2, or under 5 if that zero is sharp. The strongest peak of energy loss can lie far higher. Over 8 eV ε₁ often grazes zero, so the plasmon can be many eV wide, and another zero could have counted. Its energy hasn't been tested against measurement.", "The remaining notes are on the crystal's structure and ground state.", "r²SCAN can give a metal moments that are too large, or that the real one lacks, and can choose the wrong order."], "structure": {"cell": {"a": 2.59, "b": 8.237, "c": 4.368}, "sites": [["Ni", "2a", 0, 0, 0], ["Ni", "4d", 0, 0.2517, 0.3409], ["Ir", "2b", 0, 0.5, 0.9973]], "relaxed_in": "r²SCAN", "starting_structure": "a calculated one from the Alexandria database"}, "values": {"unscreened_plasma_energy_of_free_electrons_eV": 4.82, "least_unscreened_plasma_energy_over_polarisations_eV": 3.2, "polarisation_of_plasmon_and_onset": "along a", "lowest_plasmon_eV": 22.08, "interband_onset_eV": null, "reflectance_percent": {"450 nm": 68, "550 nm": 69, "633 nm": 71, "650 nm": 72}, "permittivity_at_633_nm": {"ε1": -17, "ε2": 31}, "interband_ε2": {"0.5 eV": 130, "0.75 eV": 81, "1 eV": 62, "1.25 eV": 52, "1.5 eV": 45, "2 eV": 29, "3 eV": 15, "5 eV": 5.1}, "plasmonic_quality_−ε1/ε2_at_633_nm": 0.55, "colour_CIELAB": {"L*": 87, "a*": 1, "b*": 1, "C*": 1}, "sunlight_absorbed_by_an_opaque_piece_percent": 28, "daylight_through_a_10_nm_film_percent": 14, "width_of_hyperbolic_range_eV": 0.0, "absorption_of_a_small_sphere_in_water_um2_per_um3": {"400 to 700 nm": 10, "700 to 1350 nm": 2.8}, "mean_interband_ε2_from_800_to_2500_nm": 68}, "ground_state": {"method": "r²SCAN", "program": "dft", "energy_above_hull_meV_per_atom": 48, "magnetic_order": "ferromagnetic"}, "notes_on_the_results": {"notes": ["The free electrons' plasma energy is 4.82 eV (5.9 along a, 3.2 along b and 4.9 along c). The plasmon is given for light polarised along a, where the crystal conducts best. That polarisation's ε₁ first rises through zero at 10.43 eV, but with an ε₂ of 2.7 that is too damped to count as a plasmon. With such a loss a zero counts only if its width is under a fifth of its energy, and this one's width is 9.62 eV. The lowest zero that is sharp, or has little loss, is the plasmon at 22.08 eV.", "For light polarised along a, the ε₂ of the transitions between bands is already over 1 at 0.3 eV, the lowest energy that is looked at, so no onset is given. A clear window, in which it stays under 1 just above the plasmon, is looked for only where the plasmon lies under 5 eV.", "At 633 nm, depending on the polarisation, it reflects 70% along a, 73% along b and 71% along c, a contrast of 2 points by the unrounded values.", "The absorption of a small sphere of it in water has no strong, clear peak between 0.5 and 5 eV, but rises to 104 μm² per μm³ by 5 eV. The sphere's plasmon needs ε₁ near −3.5 and a small ε₂.", "The remaining notes are on the crystal's structure and ground state.", "Another structure of this formula, one from Alexandria in space group Pnma, lies 34 meV per atom below the crystal."]}, "run_times": {"this_property": ["r²SCAN single point with independent-particle optics (4 atoms, 5,184 k-points, 2,592-point k-mesh for the optics, 75 bands, k·p interpolation between the k-points, spin-polarised): 1.9 min on 16 vCPUs (Intel Xeon)."]}}